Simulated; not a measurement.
{"step": "SiH2Cl2* → SiH2Cl* + Cl*", "face": "NiSi(111)", "about": "Part of a network of reactions for the thermal atomic layer deposition of NiSi on itself. The slab was cut from the crystal at rev-vdW-DF2's lattice (a = 5.156, b = 3.364, c = 5.600 Å), and is 8.2 Å thick, with its lowest 57% of atoms held and Ni and Si outermost. In rev-vdW-DF2 it had the lowest surface energy, by only 1 to 3%, of 39 endings of 9 low-index faces that aren't polar, each in its smallest cell, at chemical potentials midway between those of the film's equilibria with its two neighbouring solids. In rev-vdW-DF2's tests of this slab with Cl, CO and an adatom, a finer k-mesh than the energies' moved an energy of adsorption by up to 0.01 eV (0.8%), a wider cell (where the site was the same) by 0.009 eV (0.7%), and more held layers by 0.03 eV (2.3%), where the percentages are of those energies' mean size.", "method": "Plane-wave PAW DFT in our DFT code. rev-vdW-DF2 made the structures and vibrations, from starts that learned potentials proposed, and r²SCAN+rVV10, optB88-vdW and RPBE are single points on those structures. optB88-vdW is close kin to rev-vdW-DF2, so their agreement shows little, and RPBE has no dispersion, so it binds large fragments too weakly. A star marks what is adsorbed. Each fragment is alone in its cell on a clean face, where a film that grows is crowded and rough. Energies are electronic, with no zero-point energy unless they say so. The slab is Ni42Si48, with its lowest 51 atoms held, in a cell of 1.16 nm² by 25 Å, with a dipole correction. Its k-mesh is 2×2 shifted for structures and 3×3 shifted for energies, which are extrapolated from a Gaussian smearing of 0.2 eV. Each energy had a search for lower electronic states. rev-vdW-DF2's also tested for a magnet, and the other methods have spin only where it found one. Wavenumbers are with the slab held still, so by the reduced mass the stretch of a bond to one of its atoms is too low, by up to about half where that atom is much the lighter. Reactants and products are each at their lowest found, and apart, from runs that aren't among those timed here. For a metal complex that any cycle doses, a whole silane, H2, O2, O3 and N2O, that is only among the forms in which it lands from the gas. Free molecules and solids were relaxed in rev-vdW-DF2 too, in cells and meshes of their own, and each method has one cutoff for them and the slab. Atoms count as bonded within 1.22 times the sum of their covalent radii plus 0.1 Å, and hollows of different stacking aren't told apart.", "search": "The learned potential PET-MAD began 18 scans and 40 guesses with the bonds half made, and refined the lowest, which it also tried at 24 other places. Another learned potential climbed from 32 copies of the lowest tops. DFT tried 2 of the lowest paths, and a lower one may exist. Moves between sites and conformers are taken to be faster than the step. One calculator jumped between all these structures, which is the likely cause of any warning on its trajectory's energy.", "known_errors": ["Against 15 barriers of small molecules on Ru, Rh, Ir and NiAl, derived from measurements (three are those of functionals that match molecular beams, one of them RPBE), the mean absolute error was 0.41 eV (46% of the mean size) in rev-vdW-DF2, 0.50 (55%) in r²SCAN+rVV10, 0.35 (39%) in optB88-vdW and 0.16 (18%) in RPBE. On average rev-vdW-DF2 put the 7 from the gas 0.56 eV (77%) too low, the 5 splittings on the surface 0.29 eV (31%) too low and the 3 recombinations 0.28 eV (22%) too high. In rev-vdW-DF2, 29 differences between them of over 0.2 eV (0.87 on average) were 58% off, and 86% had the right sign. So rev-vdW-DF2 missed our pass mark (0.2 eV and 25%, with differences under 50% off and 85% right in sign). RPBE met it. Trends between faces are barely tested. No measured case had a halogen, a precursor or a large ligand, or was on Mo or a silicide.", "A random 162 steps were searched again on PET-MAD alone, about three times as hard and from another seed. In rev-vdW-DF2 its top was over 0.1 eV lower (about 14% of a typical barrier) in 24, and that much higher in 11. Only 10 of the lower ones were converged saddles that lead to the products, and those were at most 0.5 eV lower.", "As a test of the program alone, VASP made r²SCAN+rVV10 single points on the same structures for 1099 steps of smaller fragments without spin. Its barriers differed from our DFT code's by a mean 0.004 eV (0.6% of their mean size), and by at most 0.03."], "outcome": "The top is a saddle that was converged on DFT's forces, with a negative curvature along its mode. DFT relaxations from its two sides gave the structures before and after it. Those could stop at 0.05 eV/Å, so either may be a shelf and no true minimum. The saddle's mode hardly changes the reacting Si–Cl distance, so it's mainly another motion, such as a turn, a slide or an approach to the slab.", "top_above_the_reactants_eV": {"rev-vdW-DF2": 0.32, "r²SCAN+rVV10": 0.27, "optB88-vdW": 0.41, "RPBE": 0.51, "range": "0.24 eV, 64% of their mean size (0.14 eV without RPBE)"}, "top_above_the_free_molecule_eV": {"rev-vdW-DF2": -0.08, "r²SCAN+rVV10": -0.15, "optB88-vdW": -0.08, "RPBE": 0.72, "range": "0.87 eV, 338% of their mean size (0.07 eV without RPBE)", "signs": "differ, but only by RPBE's"}, "reaction_energy_eV": {"rev-vdW-DF2": -1.33, "r²SCAN+rVV10": -1.51, "optB88-vdW": -1.31, "RPBE": -1.21, "range": "0.30 eV, 22% of their mean size (0.20 eV without RPBE)", "signs": "agree"}, "rates": {"about": "By transition-state theory, at kT/h over the highest in free energy of the top and the two sides, with no tunnelling, diffusion or count of equivalent paths. Where two fragments meet, a constant is per site, and is to be multiplied by both coverages. The adsorbate's atoms vibrate harmonically on a rigid slab, with imaginary modes and those under 50 cm⁻¹ raised to that, which understates the entropy of what is loosely bound.", "°C": [200, 300, 400], "forward": {"rev-vdW-DF2_zero_point_change_to_the_top_eV": -0.03, "rev-vdW-DF2_prefactor_over_the_top_at_300_°C_per_s": "7.5e+11", "log10_rate_constant_per_s": {"rev-vdW-DF2": [8.8, 9.3, 9.7], "r²SCAN+rVV10": [9.3, 9.8, 10.1], "optB88-vdW": [7.9, 8.6, 9.1], "RPBE": [6.8, 7.7, 8.3], "range": [2.5, 2.1, 1.8], "range_without_RPBE": [1.4, 1.2, 1.0]}}, "backward": {"rev-vdW-DF2_zero_point_change_to_the_top_eV": -0.01, "rev-vdW-DF2_prefactor_over_the_top_at_300_°C_per_s": "3.1e+12", "log10_rate_constant_per_s": {"rev-vdW-DF2": [-5.0, -1.9, 0.2], "r²SCAN+rVV10": [-6.4, -3.1, -0.8], "optB88-vdW": [-5.7, -2.5, -0.3], "RPBE": [-5.8, -2.6, -0.3], "range": [1.4, 1.2, 1.0], "range_without_RPBE": [1.4, 1.2, 1.0]}}, "from_the_gas": {"about": "Of an ideal gas that is trapped at every collision, and then either leaves or takes this step, on 15 sites a nm².", "collisions_per_site_and_s_at_10_Pa": [8000.0, 7300.0, 6700.0], "log10_chance_per_collision": {"rev-vdW-DF2": [-3.2, -3.2, -3.1], "r²SCAN+rVV10": [-2.5, -2.6, -2.6], "optB88-vdW": [-3.1, -3.1, -3.1], "RPBE": [-11.7, -10.2, -9.1], "range": [9.2, 7.6, 6.5], "range_without_RPBE": [0.7, 0.6, 0.5]}}}, "in_rev-vdW-DF2": {"apart": {"SiH2Cl2*": "no bond to the slab", "Cl*": "Cl to 1 Si", "SiH2Cl*": "Si to 1 Si"}, "along_the_path": {"before": {"eV_against_the_top_on_the_structures_mesh": -0.29, "parting_Si2–Cl5_Å": 2.06, "bonded": "no bond to the slab"}, "top": {"eV_against_the_top_on_the_structures_mesh": 0.0, "parting_Si2–Cl5_Å": 2.07, "bonded": "Si to 1 Ni; H to 1 Ni"}, "after": {"eV_against_the_top_on_the_structures_mesh": -0.94, "parting_Si2–Cl5_Å": 3.36, "bonded": "Si to 1 Ni and 2 Si; H to 1 Ni and 1 Si; Cl to 1 Si"}}, "at_the_top": {"bonds_to_the_slab_Å": {"Si2–Ni(s)": [2.68], "H4–Ni(s)": [1.6]}, "own_bonds_Å": {"Cl1–Si2": 2.06, "Si2–H3": 1.49, "Si2–H4": 1.59, "Si2–Cl5": 2.07}, "bader_charge_e": -0.07, "bader_charges_e": {"Cl1": -0.74, "Si2": 2.59, "H3": -0.62, "H4": -0.56, "Cl5": -0.75}, "work_function_eV": {"clean": 4.92, "with_it": 4.76}, "d_band_centre_of_the_bonded_atoms_when_clean_eV": -2.02, "largest_move_of_a_slab_atom_Å": 0.2, "wavenumbers_cm-1": "148i 10 36 47 94 107 183 346 471 545 721 759 1207 1638 2166", "structure_Å": "Cl1 0.00 0.00 3.09; Si2 0.36 1.95 2.56; H3 -0.15 2.82 3.65; H4 -0.72 2.35 1.46; Cl5 2.40 2.30 2.56; Ni(s) -0.21 2.18 -0.05"}}, "notes": ["SiH2Cl2* is taken as it lands from the gas, with no full bond from its Si to the slab. A form with one may be much lower, and may be the one in which it lands on another face.", "Past the top further bonds part, to give SiHCl* + Cl* + H*, so the path doesn't end at the equation's products, and any backward rate follows only from detailed balance.", "In RPBE the reactant lies above the free molecule at this structure, so that method's rates here mean little."], "run_times": ["a search for a fragment's poses with the learned potential PET-MAD (95 atoms): 630 s on 16 vCPUs (AMD EPYC).", "a search for a step's saddles with the learned potential PET-MAD (95 atoms): 1,776 s on 16 vCPUs (AMD EPYC).", "rev-vdW-DF2 search for a saddle and its ends in our DFT code, with the learned potential PET-MAD choosing the steps, 2 runs (95 atoms): 641 to 692 s each on 16 vCPUs (AMD EPYC).", "rev-vdW-DF2 relaxation of a slab in our DFT code (90 atoms): 40 s on 16 vCPUs (AMD EPYC).", "rev-vdW-DF2 single point on a slab in our DFT code, with a search for lower electronic states, 3 runs (90 to 95 atoms): 27 to 310 s each on 16 vCPUs (AMD EPYC).", "r²SCAN+rVV10 single point on a slab in our DFT code, with a search for lower electronic states, 2 runs (90 to 95 atoms): 126 to 211 s each on 16 vCPUs (AMD EPYC).", "optB88-vdW single point on a slab in our DFT code, with a search for lower electronic states, 2 runs (90 to 95 atoms): 44 to 59 s each on 16 vCPUs (AMD EPYC).", "RPBE single point on a slab in our DFT code, with a search for lower electronic states, 2 runs (90 to 95 atoms): 29 to 56 s each on 16 vCPUs (AMD EPYC).", "searches for saddles and their ends with a learned potential, and not DFT (95 atoms): 25 s on one shared H100.", "rev-vdW-DF2 force constants of an adsorbate by finite differences in our DFT code (95 atoms): 444 s on 16 vCPUs (AMD EPYC)."]}